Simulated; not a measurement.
{"formula": "TbMgCo4", "space_group": "F-43m", "property": "plasma frequency and Fermi velocity", "method": {"name": "r²SCAN", "program": "Our DFT code and BoltzTraP2 26.3.1", "known_error": "In our tests on 28 metals, its plasma frequencies missed the measured ones by 13% in the median and were mostly too high, most of all in the magnets Fe and FeSn, at 1.7 and 2.6 times the measured."}, "notes": ["BoltzTraP2 interpolated the bands from 220 irreducible k-points. The sums over the Fermi surface are at 300 K, without spin–orbit coupling. The plasma frequency is Drude's, unscreened. All electrons are taken to have one mean free path λ, which isn't calculated. Correlations that make electrons heavier are left out.", "These are the figures of the magnetic order that is given, and can change much with that order.", "The remaining notes are on the crystal's structure and ground state.", "Tb is calculated as trivalent, with its 4f electrons held in the core, so their moment and levels are left out. Its PAW file is pslibrary's, regenerated with an added f projector that was set by agreement with VASP.", "r²SCAN puts the magnetic metals Cr, Fe and Co too low in energy beside many of their compounds, so one that has been made can seem unstable, most of all where that element is among its competing phases.", "r²SCAN can give a metal moments that are too large, or that the real one lacks, and can choose the wrong order."], "values": {"plasma_frequency_eV": 4.02, "rms_fermi_velocity_1e5_m_per_s": 2.84, "resistivity_times_mean_free_path_1e-16_ohm_m2": 10.5, "spin_polarisation_of_current_percent": 31}, "structure": {"cell": {"a": 7.016}, "sites": [["Tb", "4a", 0, 0, 0], ["Mg", "4c", 0.25, 0.25, 0.25], ["Co", "16e", 0.6252, 0.6252, 0.6252]], "relaxed_in": "r²SCAN", "starting_structure": "a calculated one from the Materials Project"}, "ground_state": {"method": "r²SCAN", "program": "our DFT code", "energy_above_hull_meV_per_atom": 24, "magnetic_order_without_4f_moments": "ferromagnetic"}, "notes_on_the_results": {"notes": ["The mean plasma frequency is 3.26 eV for the majority spin and 2.35 eV for the minority spin, which add in squares. In these sums the two spins have 0.19 and 0.92 states per eV and atom, with root-mean-square velocities of 5.55 and 1.83 × 10⁵ m/s. With one relaxation time, the current's spin polarisation is 31%, in favour of the majority spin."]}, "run_times": {"this_property": ["Our DFT code, r²SCAN single point with band energies, 2 runs (6 atoms, 1,024 k-points, spin-polarised): 17 s (bands at 45 k-points) and 20 s (bands at 84 k-points) on 4 vCPUs (AMD EPYC).", "Our DFT code, r²SCAN single point with band energies, 3 runs (6 atoms, 1,024 k-points, spin-polarised): from 13 s (bands at 220 k-points) to 18 s (bands at 320 k-points) on 16 vCPUs (AMD EPYC), summing to 48 s.", "BoltzTraP2, band interpolation and Boltzmann transport, 3 runs (6 atoms, 16 bands): from 14 s (45 irreducible k-points) to 21 s (220 irreducible k-points) on 4 vCPUs (AMD EPYC), summing to 55 s.", "Together these used 19 vCPU-minutes."]}}